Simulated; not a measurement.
{"formula": "La2TiIr4Si3", "space_group": "P-4m2", "property": "relaxed structure and formation energy", "method": {"name": "r²SCAN", "program": "dft", "known_error": "On alloys and other crystals with few anions or none in our tests, it missed measured formation enthalpies by 0.05 eV per atom and volumes by 1.5% on average. Its competing phases and elements may have used one too. Put on one zero, their energies agreed within 0.13 meV per atom in nine of ten, but about one magnetic run in fifty ended in another state."}, "notes": ["A learned potential took the relaxation's first steps, and DFT finished it. No distortion of lower symmetry was looked for, except any that an order of spins or orbitals brings, so the crystal may be unstable against one.", "The values with spin–orbit coupling rest on a further run, with no atom moved. All the others leave it out.", "The hull is built from a list of measured and predicted phases of these elements, in the same method. Most of those were relaxed by a learned potential and then loosely by DFT, which in a few left the potential's cell as it was.", "In our tests the cohesive energies of 22 transition metals missed by 0.4 eV per atom on average, and a compound carries its elements' errors in proportion.", "The states at the Fermi level are averaged over about 0.1 eV.", "A label such as Ir1 counts that element's sites, in the structure's order.", "Our list of phases has no other structure of this formula, so none was compared."], "structure": {"cell": {"a": 4.152, "c": 10.435}, "sites": [["La", "2g", 0, 0.5, 0.2531], ["Ti", "1a", 0, 0, 0], ["Ir", "1c", 0.5, 0.5, 0.5], ["Ir", "1d", 0, 0, 0.5], ["Ir", "2g", 0, 0.5, 0.8611], ["Si", "1b", 0.5, 0.5, 0], ["Si", "2g", 0, 0.5, 0.6218]], "relaxed_in": "r²SCAN", "before_relaxation": {"source": "a calculated one from the Alexandria database", "space_group": "P-4m2", "cell": {"a": 4.163, "c": 10.485}, "sites": [["La", "2g", 0, 0.5, 0.2533], ["Ti", "1a", 0, 0, 0], ["Ir", "1c", 0.5, 0.5, 0.5], ["Ir", "1d", 0, 0, 0.5], ["Ir", "2g", 0, 0.5, 0.8607], ["Si", "1b", 0.5, 0.5, 0], ["Si", "2g", 0, 0.5, 0.623]]}}, "values": {"formation_energy_eV_per_atom": -1.089, "energy_above_hull_meV_per_atom": 0, "cohesive_energy_eV_per_atom": 6.59, "band_gap_eV": 0.0, "states_at_fermi_level_per_eV_per_atom": 0.47, "unenhanced_sommerfeld_coefficient_mJ_per_K2_per_mol_of_atoms": 1.1, "density_g_per_cm3": 10.88, "volume_Å3_per_atom": 17.99, "magnetic_order": "none", "formation_energy_with_spin_orbit_eV_per_atom": -1.083, "band_gap_with_spin_orbit_eV": 0.0, "states_at_fermi_level_with_spin_orbit_per_eV_per_atom": 0.46, "dimensions_of_bonding": 3, "is_polar": false, "nearest_neighbours_Å": {"Ir–Si": 2.43, "Ti–Ir": 2.53, "La–Ir": 3.17}, "neighbours": {"La": "8 Ir (4 at 3.17 and 4 at 3.31 Å), 6 Si (4 at 3.21 and 2 at 3.36 Å) and 2 Ti at 3.36 Å [1 more Si at 3.85 Å]", "Ti": "4 Ir at 2.53 Å, 4 Si at 2.94 Å and 4 La at 3.36 Å [distorted cuboctahedron]", "Ir1 and Ir2": "4 Si at 2.43 Å, 4 Ir at 2.94 Å and 4 La at 3.31 Å", "Ir3": "3 Si (1 at 2.50 and 2 at 2.53 Å), 2 Ti at 2.53 Å and 4 La at 3.17 Å", "Si1": "4 Ir at 2.53 Å, 4 Ti at 2.94 Å and 4 La at 3.36 Å [distorted cuboctahedron]", "Si2": "5 Ir (4 at 2.43 and 1 at 2.50 Å) and 4 La at 3.21 Å [1 more La at 3.85 Å]"}, "shortest_distances_of_other_pairs_Å": {"Si–Si": 3.88}, "lowest_mixture_of_other_formulas": [{"formula": "LaIr2Si2", "space_group": "I4/mmm", "share_of_atoms": 0.5, "formation_energy_eV_per_atom": -1.125, "structure_is_from": "the Materials Project"}, {"formula": "LaIrSi", "space_group": "P2_13", "share_of_atoms": 0.3, "formation_energy_eV_per_atom": -1.099, "structure_is_from": "the Materials Project"}, {"formula": "TiIr", "space_group": "Cmmm", "share_of_atoms": 0.2, "formation_energy_eV_per_atom": -0.957, "structure_is_from": "OQMD"}], "energy_above_that_mixture_meV_per_atom": -5}, "notes_on_the_results": {"notes": ["The formation energy is relative to double hcp La, ω-Ti (lower in r²SCAN than its usual form), fcc Ir and diamond Si.", "The relaxed crystal is itself among the listed phases, one from Alexandria.", "No lower state came from starting with parallel or opposed spins."]}, "run_times": {"relaxation_and_ground_state": ["The learned potential PET-MAD, first guess at the structure, which DFT may not use (10 atoms): 11 s on 4 vCPUs (AMD EPYC).", "r²SCAN single point, 8 runs (10 atoms): from 12 s (196 k-points, light settings) to 28 s (486 k-points) on 4 vCPUs (AMD EPYC), summing to 2.6 min.", "r²SCAN single point, 3 runs (20 atoms, spin-polarised, light settings): from 14 s (100 k-points) to 36 s (128 k-points) on 16 vCPUs (AMD EPYC), summing to 77 s.", "r²SCAN relaxation (10 atoms, 200 k-points, 6 steps): 36 s on 4 vCPUs (AMD EPYC).", "r²SCAN single point with band energies (10 atoms, 256 k-points, bands at 126 k-points): 19 s on 16 vCPUs (AMD EPYC).", "r²SCAN single point with density of states (10 atoms, 147 k-points, 1,176-point k-mesh for the density of states): 33 s on 4 vCPUs (AMD EPYC).", "r²SCAN+SOC single point with density of states (10 atoms, 147 k-points, 1,176-point k-mesh for the density of states): 78 s on 16 vCPUs (AMD EPYC).", "Together these used 62 vCPU-minutes."]}}